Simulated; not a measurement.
{"property": "hyperfine couplings of a paramagnetic defect, as ESR and ENDOR would see them", "host": "monoclinic ZrO₂", "formula": "ZrO2", "defect": "S on a site of O", "symbol": "S_O", "charge": 3, "spin_S": "1/2", "lies_on": "site 2 of O's 2 kinds (3 Zr at a mean 2.09 Å in the crystal)", "method": "Every coupling is calculated by DFT, and not measured, in the plane-wave PAW program VASP 6.6.1 (a patched build), with the tensors as in Szász, Hornos, Marsman and Gali (Phys. Rev. B 88, 075202). Each is under its method's name: the screened hybrid HSE06; DD-PBE0, an unscreened hybrid with a share of 1/ε∞ = 0.206 of exact exchange (with ε∞ from r²SCAN in our DFT code); the meta-GGA r²SCAN; or the GGA PBEsol. With less exact exchange a trapped carrier tends to spread further. The cell has 144 sites, on r²SCAN's lattice from our DFT code, with the Γ point alone, a cutoff of 400 eV and the PAW files O, S_GW and Zr_sv_GW. The starting structure and the spin came from an earlier search over sites, shapes and spins, in r²SCAN and HSE06 in our DFT code. HSE06 relaxed it at that spin, aiming at forces under 0.05 eV/Å. Each method was then made self-consistent at that one structure and spin, from HSE06's orbitals. The contact term includes VASP's perturbative term for the core's polarisation at O, which VASP finds with a GGA's potential in every method. It leaves out the frozen core's polarisation at S and Zr. The calculation is scalar-relativistic, with no spin–orbit coupling, and so has no g shift and no orbital term. It has no vibrations either. Nuclear spins, moments and abundances are from EasySpin's table, after Stone (IAEA INDC(NDS)-0658 and 0650).", "lab_check": "For nuclei other than transition-metal guests' own, the method passed its check against 73 measured couplings of 45 centres: HSE06's median error in a coupling's size was 7%, with 65 within 30%. DD-PBE0's was 7%, r²SCAN's 10% and PBEsol's 19%. HSE06's median error in 16 measured quadrupole couplings' sizes was 8%, and 58 of 71 centres had the point group of their source's model. Signs weren't checked, and many of the measured values were read from abstracts or from others' tables. Another 8 measured centres have no finished calculation.", "known_error": "In tests in HSE06 on a few centres, the largest coupling of the atom with the most spin changed by up to 7% in a cell twice as large (5 centres, in SiC, AlN, Si₃N₄ and HfO₂), by up to 3% with a higher cutoff and finer grids (9 centres), and by under 1% when relaxed further (10). In the first two of those tests, weaker couplings changed by up to 11% and 6%. All of those were at the Γ point. For five more centres in smaller cells of InGaZnO₄, In₂O₃ and ZnO, three of them at a mean-value point, the higher cutoff and finer grids changed none by over 4%. In narrower gaps the spin reaches further, and the errors are larger: for Se⁺ in Si, in PBEsol, 512 sites on a mesh changed the nearest Si's coupling by about 20%, and a weaker one by over a factor of two. Each PAW file was tested on a few small radicals or free ions, against all-electron X2C in PySCF in the same functional, with the coupling's operator by our own code. Each isotope below has VASP's error in a for the worst test with s-like spin, and for the worst with pure p or d spin, whose a comes from polarisation alone, where there was such a test. Those errors are percentages of the all-electron HSE06 value, and a positive one lies on the side away from zero. With p or d spin, much of r²SCAN's and PBEsol's difference from HSE06 in a is this error in the core's treatment, so b and the atoms' spins compare the functionals more fairly. The field gradients weren't tested in that way. Quadrupole couplings of B, Zn, Ga, Ge and In may be somewhat off. Searching 47 defects again, with three times the random moves, found a state that was over 0.1 eV lower at 5 of their 154 stable charges (3%), all in oxides.", "definitions": "Couplings are for H = S·A·I, with the state's whole spin S, and include the sign of the isotope's magnetic moment. The isotropic part a is the contact term. The axial part b is half of the dipolar principal value of largest size, so an axial tensor has a + 2b along its axis and a − b across it. At g = 2, 28.0 MHz splits a line by 1 mT. Vzz is the electric field gradient's principal value of largest size, and η is |Vxx − Vyy|/|Vzz|. In the methods other than HSE06, b and Vzz are from the principal values whose axes lie nearest to HSE06's. An atom's spin is the net spin, in electrons, of all the space that is nearer to it than to any other atom, so a vacancy's is shared among its neighbours. The parts by angular momentum are those within its PAW sphere, which misses much of a diffuse orbital and can take in some of a neighbour's. Places are in Å from the defect's middle. They and the axes are in the Cartesian frame of the primitive cell below. A small v is a vacancy.", "notes": ["In the search this charge was never the lowest, at any Fermi level in the gap, so it would be seen only out of equilibrium, as after light or irradiation.", "A small a of Zr is rough, and wasn't used in finding the point group. The couplings were calculated with VASP's fine grid doubled. "], "structure_in_HSE06": {"in_words": "One S lies between the sites, with 1 O at 1.64 Å and 4 Zr at 2.52 to 3.09 Å. A 3-fold site of O is empty, 1.60 Å from the S.", "atoms_as_element_x_y_z_spin": ["S -0.32 -0.70 0.21 0.54", "O -0.17 -1.79 -1.01 0.10", "O -0.11 -0.11 2.32 0.13", "Zr -1.60 1.89 -0.51 0.03", "Zr 1.17 1.48 1.81 0.00", "Zr 1.87 -0.87 -1.03 0.01", "O 2.54 0.30 0.64 0.00", "O -0.60 2.37 1.28 0.01", "O 0.73 -0.04 -2.59 0.01", "O -0.70 -2.86 1.48 0.09", "Zr -1.92 -1.26 2.17 0.00", "O -2.65 0.31 0.78 0.02", "O -0.20 3.17 -1.25 0.00", "O -2.07 0.32 -1.85 0.02", "O 2.16 2.92 0.51 0.00"]}, "spin_on_all_atoms_by_element": {"HSE06": {"O": 0.43, "S": 0.54, "Zr": 0.03}, "DD-PBE0": {"O": 0.43, "S": 0.53, "Zr": 0.04}, "r²SCAN": {"O": 0.46, "S": 0.51, "Zr": 0.04}, "PBEsol": {"O": 0.47, "S": 0.47, "Zr": 0.06}}, "isotopes": {"³³S": {"I": "3/2", "γ/2π_MHz/T": 3.272, "Q_barn": -0.0678, "natural_abundance_percent": 0.76, "tests_on_radicals": {"with s-like spin": {"all_electron_a_in_HSE06_MHz": 230, "VASP's_error_percent": {"HSE06": 1, "r²SCAN": -3, "PBEsol": 3}}, "with pure p spin": {"all_electron_a_in_HSE06_MHz": 34.3, "VASP's_error_percent": {"HSE06": -1, "r²SCAN": -18, "PBEsol": 18}}, "VASP's_error_in_b_in_HSE06_percent": 0}}, "¹⁷O": {"I": "5/2", "γ/2π_MHz/T": -5.774, "Q_barn": -0.0256, "natural_abundance_percent": 0.038, "tests_on_radicals": {"with s-like spin": {"all_electron_a_in_HSE06_MHz": -275, "VASP's_error_percent": {"HSE06": 3, "r²SCAN": 15, "PBEsol": 6}}, "with pure p spin": {"all_electron_a_in_HSE06_MHz": -58.8, "VASP's_error_percent": {"HSE06": 5, "r²SCAN": 69, "PBEsol": 19}}, "VASP's_error_in_b_in_HSE06_percent": 2}}, "⁹¹Zr": {"I": "5/2", "γ/2π_MHz/T": -3.975, "Q_barn": -0.176, "natural_abundance_percent": 11.22, "tests_on_radicals": {"with pure d spin": {"all_electron_a_in_HSE06_MHz": 241, "VASP's_error_percent": {"HSE06": 16, "r²SCAN": 58}}, "with s-like spin": {"all_electron_a_in_HSE06_MHz": -255, "VASP's_error_percent": {"HSE06": -12, "r²SCAN": -9, "PBEsol": -10}}, "VASP's_error_in_b_in_HSE06_percent": 0}}}, "about_the_shells": "No symmetry was imposed on the runs. The approximate point group has those of the crystal's operations that keep the nearby atoms within 0.07 Å (0.2 Å in a flexible network, if its bonds match), and the main spins and their couplings within 15%, in HSE06 or on a mesh if one was run. Spins and tensors are averaged over it, since the supercell and its k-point often have less symmetry than the defect. Where they split like nuclei by more than that, the group found is too low. A shell is the nuclei of one element that lie about as far from the defect's middle and whose principal values match within about 5% of the largest, by symmetry or by chance. Its values are their mean, and its place, neighbours and axis are those of one of them. Only the defect's own atoms, those with the most spin and the most strongly coupled are given, and none that lies nearly as close to the defect's image in the next cell. The values are for one frozen structure, whose spin can be gathered on fewer atoms than ESR finds. A real centre that hops or tunnels between like distortions shows their average, and one on another of the host's sites may differ.", "approximate_point_group": "C1", "shells": [{"nucleus": "³³S", "count": 1, "role": "the defect's own and the one with the most spin in HSE06", "place_Å": "-0.32 -0.70 0.21", "neighbours": "1 O at 1.64 Å and 4 Zr at 2.52 to 3.09 Å", "spin_on_each_atom": {"HSE06": 0.541, "DD-PBE0": 0.531, "r²SCAN": 0.509, "PBEsol": 0.47}, "spin_in_its_sphere_in_HSE06": {"s": 0.026, "p": 0.351, "d": 0.008}, "isotropic_a_MHz": {"HSE06": 97.2, "DD-PBE0": 92.9, "r²SCAN": 120, "PBEsol": 86.9}, "axial_b_MHz": {"HSE06": 60.4, "DD-PBE0": 59.2, "r²SCAN": 56.3, "PBEsol": 51.4}, "principal_values_in_HSE06_MHz": [218, 39.1, 34.5], "axis_of_b_in_HSE06": "-0.48 0.64 -0.60", "quadrupole_coupling_eQVzz/h_MHz": {"HSE06": 45.3, "DD-PBE0": 44.7, "r²SCAN": 42.7, "PBEsol": 40.3}, "η_in_HSE06": 0.95}, {"nucleus": "¹⁷O", "count": 1, "place_Å": "-0.11 -0.11 2.32", "from_the_nearest_atom_with_the_most_spin_Å": 2.2, "neighbours": "3 Zr at 2.11 to 2.27 Å and 1 S at 2.20 Å", "spin_on_each_atom": {"HSE06": 0.127, "DD-PBE0": 0.126, "r²SCAN": 0.127, "PBEsol": 0.117}, "spin_in_its_sphere_in_HSE06": {"s": 0.004, "p": 0.106}, "isotropic_a_MHz": {"HSE06": -29.1, "DD-PBE0": -27.2, "r²SCAN": -31.9, "PBEsol": -19.2}, "core's_part_of_a_in_HSE06_MHz": 17.5, "axial_b_MHz": {"HSE06": -21.2, "DD-PBE0": -20.9, "r²SCAN": -21.0, "PBEsol": -18.2}, "principal_values_in_HSE06_MHz": [-71.4, -8.34, -7.47], "axis_of_b_in_HSE06": "-0.24 0.57 0.79", "quadrupole_coupling_eQVzz/h_MHz": {"HSE06": -3.28, "DD-PBE0": -3.27, "r²SCAN": -3.38, "PBEsol": -3.1}, "η_in_HSE06": 0.67}, {"nucleus": "¹⁷O", "count": 1, "place_Å": "-0.17 -1.79 -1.01", "from_the_nearest_atom_with_the_most_spin_Å": 1.64, "neighbours": "1 S at 1.64 Å and 3 Zr at 2.25 to 2.38 Å", "spin_on_each_atom": {"HSE06": 0.103, "DD-PBE0": 0.104, "r²SCAN": 0.105, "PBEsol": 0.102}, "spin_in_its_sphere_in_HSE06": {"s": 0.002, "p": 0.084}, "isotropic_a_MHz": {"HSE06": -13.4, "DD-PBE0": -12.5, "r²SCAN": -20.2, "PBEsol": -9.92}, "core's_part_of_a_in_HSE06_MHz": 14.8, "axial_b_MHz": {"HSE06": -19.6, "DD-PBE0": -19.4, "r²SCAN": -19.1, "PBEsol": -17.5}, "principal_values_in_HSE06_MHz": [-52.6, 7.85, 4.53], "axis_of_b_in_HSE06": "0.49 -0.22 0.84", "quadrupole_coupling_eQVzz/h_MHz": {"HSE06": -8.08, "DD-PBE0": -8.0, "r²SCAN": -8.01, "PBEsol": -7.27}, "η_in_HSE06": 0.05}, {"nucleus": "¹⁷O", "count": 1, "place_Å": "-0.70 -2.86 1.48", "from_the_nearest_atom_with_the_most_spin_Å": 2.54, "neighbours": "3 Zr at 2.06 to 2.17 Å", "spin_on_each_atom": {"HSE06": 0.088, "DD-PBE0": 0.089, "r²SCAN": 0.093, "PBEsol": 0.094}, "spin_in_its_sphere_in_HSE06": {"s": 0.003, "p": 0.075}, "isotropic_a_MHz": {"HSE06": -17.7, "DD-PBE0": -16.4, "r²SCAN": -20.7, "PBEsol": -11.0}, "core's_part_of_a_in_HSE06_MHz": 12.3, "axial_b_MHz": {"HSE06": -14.7, "DD-PBE0": -14.8, "r²SCAN": -15.4, "PBEsol": -14.5}, "principal_values_in_HSE06_MHz": [-47.0, -3.07, -2.87], "axis_of_b_in_HSE06": "0.31 0.83 -0.46", "quadrupole_coupling_eQVzz/h_MHz": {"HSE06": -1.07, "DD-PBE0": -1.1, "r²SCAN": -1.16, "PBEsol": -1.29}, "η_in_HSE06": 0.88}, {"nucleus": "¹⁷O", "count": 1, "place_Å": "-2.07 0.32 -1.85", "from_the_nearest_atom_with_the_most_spin_Å": 2.89, "neighbours": "4 Zr at 2.12 to 2.31 Å", "spin_on_each_atom": {"HSE06": 0.024, "DD-PBE0": 0.025, "r²SCAN": 0.026, "PBEsol": 0.028}, "spin_in_its_sphere_in_HSE06": {"s": 0.001, "p": 0.018}, "isotropic_a_MHz": {"HSE06": -5.92, "DD-PBE0": -5.58, "r²SCAN": -6.91, "PBEsol": -4.01}, "core's_part_of_a_in_HSE06_MHz": 2.97, "axial_b_MHz": {"HSE06": -3.78, "DD-PBE0": -3.82, "r²SCAN": -4.04, "PBEsol": -4.02}, "principal_values_in_HSE06_MHz": [-13.5, -2.16, -2.11], "axis_of_b_in_HSE06": "0.71 -0.40 0.58", "quadrupole_coupling_eQVzz/h_MHz": {"HSE06": -0.68, "DD-PBE0": -0.68, "r²SCAN": -0.7, "PBEsol": -0.72}, "η_in_HSE06": 0.83}, {"nucleus": "¹⁷O", "count": 1, "place_Å": "-2.65 0.31 0.78", "from_the_nearest_atom_with_the_most_spin_Å": 2.61, "neighbours": "4 Zr at 2.07 to 2.30 Å", "spin_on_each_atom": {"HSE06": 0.015, "DD-PBE0": 0.016, "r²SCAN": 0.017, "PBEsol": 0.02}, "spin_in_its_sphere_in_HSE06": {"s": 0.001, "p": 0.012}, "isotropic_a_MHz": {"HSE06": -4.84, "DD-PBE0": -4.75, "r²SCAN": -5.54, "PBEsol": -4.46}, "core's_part_of_a_in_HSE06_MHz": 1.9, "axial_b_MHz": {"HSE06": -2.59, "DD-PBE0": -2.65, "r²SCAN": -2.89, "PBEsol": -3.1}, "principal_values_in_HSE06_MHz": [-10.0, -2.32, -2.18], "axis_of_b_in_HSE06": "0.95 -0.19 -0.27", "quadrupole_coupling_eQVzz/h_MHz": {"HSE06": -1.32, "DD-PBE0": -1.31, "r²SCAN": -1.28, "PBEsol": -1.23}, "η_in_HSE06": 0.44}, {"nucleus": "⁹¹Zr", "count": 1, "place_Å": "-0.99 -1.20 -3.15", "from_the_nearest_atom_with_the_most_spin_Å": 3.46, "neighbours": "7 O at 2.02 to 2.38 Å", "spin_on_each_atom": {"HSE06": 0.007, "DD-PBE0": 0.007, "r²SCAN": 0.008, "PBEsol": 0.01}, "spin_in_its_sphere_in_HSE06": {"s": 0.001, "p": 0.001, "d": 0.004}, "isotropic_a_MHz": {"HSE06": -5.85, "DD-PBE0": -5.71, "r²SCAN": -5.74, "PBEsol": -5.93}, "axial_b_MHz": {"HSE06": -1.77, "DD-PBE0": -1.81, "r²SCAN": -1.81, "PBEsol": -1.99}, "principal_values_in_HSE06_MHz": [-9.39, -4.33, -3.82], "axis_of_b_in_HSE06": "0.27 -0.16 0.95", "quadrupole_coupling_eQVzz/h_MHz": {"HSE06": 35.7, "DD-PBE0": 35.7, "r²SCAN": 35.3, "PBEsol": 35.0}, "η_in_HSE06": 0.77}, {"nucleus": "⁹¹Zr", "count": 1, "place_Å": "-1.60 1.89 -0.51", "from_the_nearest_atom_with_the_most_spin_Å": 2.98, "neighbours": "6 O at 2.03 to 2.30 Å and 1 S at 2.98 Å", "spin_on_each_atom": {"HSE06": 0.025, "DD-PBE0": 0.025, "r²SCAN": 0.025, "PBEsol": 0.029}, "spin_in_its_sphere_in_HSE06": {"s": 0.001, "p": 0.002, "d": 0.006}, "isotropic_a_MHz": {"HSE06": -0.75, "DD-PBE0": -0.51, "r²SCAN": -1.48, "PBEsol": -1.62}, "axial_b_MHz": {"HSE06": -3.44, "DD-PBE0": -3.48, "r²SCAN": -3.67, "PBEsol": -3.73}, "principal_values_in_HSE06_MHz": [-7.63, 2.92, 2.47], "axis_of_b_in_HSE06": "0.70 -0.69 0.16", "quadrupole_coupling_eQVzz/h_MHz": {"HSE06": -62.8, "DD-PBE0": -62.4, "r²SCAN": -61.7, "PBEsol": -59.1}, "η_in_HSE06": 0.63}], "agreement_between_methods": {"about": "Each is against HSE06. The overlap is 1 − Σ|s − s′|/Σ(|s| + |s′|) over all atoms, and is 1 where their spins are the same. The counts and the mean are over the shells above that have a principal value of 5 MHz or more in HSE06, and the mean is of the changes' sizes, in the principal value whose axis lies nearest to that of HSE06's largest. DD-PBE0 has nearly HSE06's share of exact exchange in this host, so their agreement is little test.", "DD-PBE0": {"overlap_of_the_atoms'_spins": 0.99, "shells_with_the_same_sign_of_a": "8 of 8", "same_strongest_shell": true, "mean_change_in_the_largest_principal_value_percent": 2}, "r²SCAN": {"overlap_of_the_atoms'_spins": 0.97, "shells_with_the_same_sign_of_a": "8 of 8", "same_strongest_shell": true, "mean_change_in_the_largest_principal_value_percent": 9}, "PBEsol": {"overlap_of_the_atoms'_spins": 0.92, "shells_with_the_same_sign_of_a": "8 of 8", "same_strongest_shell": true, "mean_change_in_the_largest_principal_value_percent": 13}}, "host_crystal": {"space_group": "P2_1/c", "primitive_cell_Å": ["5.1534 0.0000 -0.0098", "0.0000 5.2249 0.0000", "-0.8617 0.0000 5.2606"], "supercell_matrix": [[-1, -2, -1], [1, -2, 1], [-2, 1, 1]], "nearest_image_Å": 12.5}, "run_times": ["a rough start in PBEsol or PBEsol+U, an HSE06 relaxation, and the couplings in HSE06 and then in the three other methods, in VASP (144 atoms): 10,972 s on 16 vCPUs (AMD EPYC)."]}